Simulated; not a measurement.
{"formula": "Ba2CePaP4", "space_group": "P2/m", "property": "plasma frequency and Fermi velocity", "method": {"name": "r²SCAN+rVV10", "program": "The DFT code and BoltzTraP2 26.3.1", "known_error": "In our tests on 28 metals, its plasma frequencies missed the measured ones by 13% in the median and were mostly too high, most of all in the magnets Fe and FeSn, at 1.7 and 2.6 times the measured."}, "notes": ["BoltzTraP2 interpolated the bands from 666 irreducible k-points. The sums over the Fermi surface are at 300 K, without spin–orbit coupling. The plasma frequency is Drude's, unscreened. All electrons are taken to have one mean free path λ, which isn't calculated. Correlations that make electrons heavier are left out.", "In reality an actinide's 5f bands are much changed by spin–orbit coupling and by correlation, which are left out, so these figures are only a rough guide wherever those bands reach the Fermi level.", "These are the figures of the magnetic order that is given, and can change much with that order.", "Where Ce's 4f states lie at the Fermi level, their correlation can make the real velocity and plasma frequency far lower.", "The remaining notes are on the crystal's structure and ground state.", "Few compounds of Pa have been made, so a missing competing phase is likelier than usual.", "r²SCAN leaves the 4f electron of trivalent Ce at the Fermi level, which can make an insulator a metal. A partly filled 4f shell has several states in r²SCAN, and a calculation can end in one that is up to 0.1 eV per atom above the lowest.", "DFT can miss strong correlation in the 5f bands of protactinium, so the real states at the Fermi level may be quite different.", "r²SCAN+rVV10 can give a metal moments that are too large, or that the real one lacks, and can choose the wrong order."], "caution": "The crystal's structure or ground state is in some doubt; see the notes after the results.", "values": {"plasma_frequency_eV": 1.02, "rms_fermi_velocity_1e5_m_per_s": 1.44, "resistivity_times_mean_free_path_1e-16_ohm_m2": 108, "lowest_plasma_frequency_eV": 0.95, "highest_plasma_frequency_eV": 1.07, "resistivity_times_mean_free_path_along_best_axis_1e-16_ohm_m2": 95.2, "resistivity_times_mean_free_path_along_worst_axis_1e-16_ohm_m2": 123, "spin_polarisation_of_current_percent": -17}, "structure": {"cell": {"a": 7.363, "b": 4.26, "c": 7.687, "beta": 108.6}, "sites": [["Ba", "1a", 0, 0, 0], ["Ba", "1e", 0.5, 0.5, 0], ["Ce", "1f", 0, 0.5, 0.5], ["Pa", "1g", 0.5, 0, 0.5], ["P", "2m", 0.252, 0, 0.706], ["P", "2n", 0.2789, 0.5, 0.2978]], "relaxed_in": "r²SCAN+rVV10", "starting_structure": "a calculated one from the Alexandria database"}, "ground_state": {"method": "r²SCAN+rVV10", "program": "dft", "energy_above_hull_meV_per_atom": 1, "magnetic_order": "ferromagnetic", "kind_of_order_is_decided_in_this_method": false}, "notes_on_the_results": {"notes": ["The plasma frequency is 1.07 eV at 19° from the normal to the ab plane, 1.04 along b and 0.95 at 19° from a, with a root mean square of 1.02.", "The resistivity times λ is 95.2 × 10⁻¹⁶ Ω m² along b, 111 at 13° from the normal to the ab plane and 123 at 13° from a, with a harmonic mean of 108.", "The mean plasma frequency is 0.66 eV for the majority spin and 0.78 eV for the minority spin, which add in squares. In these sums the two spins have 0.49 and 0.07 states per eV and atom, with root-mean-square velocities of 0.98 and 3.21 × 10⁵ m/s. With one relaxation time, the current's spin polarisation is 17%, in favour of the minority spin.", "The remaining notes are on the crystal's structure and ground state.", "The magnetic order is undecided, since the lowest states are too close to rank with confidence."]}, "run_times": {"this_property": ["r²SCAN+rVV10 single point with band energies, 5 runs (8 atoms, 432 k-points, spin-polarised): from 26 s (bands at 320 k-points) to 72 s (bands at 100 k-points) on 16 vCPUs, summing to 4.3 min.", "BoltzTraP2, band interpolation and Boltzmann transport, 3 runs (8 atoms, 5 bands): from 2 s (100 irreducible k-points) to 3 s (666 irreducible k-points) on 4 vCPUs (AMD EPYC), summing to 7 s.", "Together these used 69 vCPU-minutes."]}}